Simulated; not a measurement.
{"formula": "Zr4Co4Ge7", "space_group": "I4/mmm", "property": "surface energy and work function", "of": {"face": "(1 0 1)", "terminations": ["Ge (out of Co2Ge), with Ge at 0.76 Å, ZrGe2 (out of ZrGe3) at 0.98 Å and 2 Co at 1.48 Å beneath it as cut", "Ge (out of ZrGe3), with 2 Zr at 0.75 Å, 2 Co (out of Co2Ge) at 0.93 Å and 2 Ge at 1.43 Å beneath it as cut"]}, "method": {"name": "r²SCAN on a slab", "program": "dft"}, "notes": ["The cut isn't flat, but goes round some atoms.", "The slab's two sides differ, so its energy and stress are their means, and any pair of numbers is in the order of the terminations.", "The slab is bare and stoichiometric. A learned potential (PET-OMat) chose its cut and starting positions, from which r²SCAN relaxed it, with its middle held."], "caution": "Some of these results are doubtful; see the notes after them.", "structure": {"cell": {"a": 13.169, "c": 5.237}, "sites": [["Zr", "8h", 0.361, 0.361, 0], ["Zr", "8i", 0.1967, 0, 0], ["Co", "16k", 0.1477, 0.6477, 0.25], ["Ge", "4e", 0, 0, 0.2503], ["Ge", "8h", 0.2082, 0.2082, 0], ["Ge", "8i", 0.4065, 0, 0], ["Ge", "8j", 0.2069, 0.5, 0]], "relaxed_in": "r²SCAN", "starting_structure": "a calculated one from the Materials Project", "slab": {"atoms": 90, "thickness_A": 14.6, "surface_cell": {"a": 9.67, "b": 9.67, "gamma": 85.8}}}, "values": {"mean_surface_energy_J_per_m2": null, "work_function_eV": null}, "ground_state": {"method": "r²SCAN", "program": "dft", "energy_above_hull_meV_per_atom": 0, "magnetic_order": "antiferromagnetic"}, "notes_on_the_results": {"notes": ["Those differ slightly, which adds to the error of any difference between the runs, and can by itself fail a check.", "The slab, or the cell that it's set against, may not have kept the crystal's state of spins and orbitals. So its figures are unreliable, and none is given as a value.", "The cut breaks 15.0 Zr–Ge (2.84 to 2.92 Å), 12.9 Co–Ge (2.44 to 2.47 Å), 8.6 Zr–Co (3.10 to 3.11 Å), 8.6 Zr–Zr (3.28 Å), 4.3 Co–Co (2.62 Å) and 2.1 Ge–Ge (2.46 to 2.62 Å) bonds per nm², for the two new faces together.", "The remaining notes are on the crystal's structure and ground state.", "DFT often gives a metal weak moments that the real one lacks, so this one's may not be real."], "on_the_method": {"known_error": "None applies, since it gives no value."}}, "run_times": {"this_property": ["The learned potential PET-OMat, first guess at the structure, which DFT may not use (30 atoms): 7 s on 4 vCPUs (AMD EPYC).", "The learned potential PET-OMat, screening and relaxations of candidate slabs, 3 runs (at most 96 atoms): from 51 s to 91 s (both of those: 1 face) on 16 vCPUs, summing to 3.5 min.", "r²SCAN relaxation in a fixed cell, with its SCF unconverged (60 atoms, 21 k-points, spin-polarised, cell with vacuum, 3 steps): 2.6 h on 16 vCPUs (Intel Xeon).", "r²SCAN relaxation in a fixed cell (60 atoms, 21 k-points, spin-polarised, cell with vacuum, 7 steps): 4.4 h on 32 vCPUs (Intel Xeon).", "r²SCAN single point, 9 runs (spin-polarised): from 7.3 min (30 atoms, 504 k-points) to 39 min (90 atoms, 36 k-points, cell with vacuum) on 16 vCPUs (Intel Xeon), summing to 2.9 h.", "r²SCAN relaxation in a fixed cell, 3 runs (spin-polarised, cell with vacuum): from 11 min (60 atoms, 28 k-points, 7 steps) to 37 min (60 atoms, 28 k-points, 6 steps) on 16 vCPUs (Intel Xeon), summing to 66 min.", "r²SCAN relaxation in a fixed cell, 2 runs (90 atoms, 16 k-points, spin-polarised, cell with vacuum, 7 steps): 26 to 70 min each on 32 vCPUs (Intel Xeon).", "Together these used 297 vCPU-hours.", "These runs were for 6 cuts of its faces together."]}}